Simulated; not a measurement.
{"material": "amorphous Hf₄₀Al₃₁Ta₂₉ oxide", "family": "amorphous high-κ oxides", "design": {"base": "Al", "second": "Ta", "second_percent": 29, "third": "Hf", "third_percent": 40, "fourth": null, "fourth_percent": 0, "nitrogen": 0}, "nominal_atomic_percent": {"Al": 10.37, "Hf": 13.38, "O": 66.56, "Ta": 9.7}, "method": "One cell of this glass, which learned potentials quenched from the melt and DFT then relaxed. One cell's values scatter about the glass's. Springs kept the hot anions from pairing. So fast a quench leaves more disorder than a real glass has, and the composition may really crystallise or unmix. VASP then calculated the cells in r²SCAN+rVV10 at one k-point, without spin. A cell counts as relaxed if no force is over 0.15 eV/Å. A learned potential proposes how the ions follow a strain or a field, and directions in which it slides are pinned. That can leave one cell's modulus a fifth too high. The moduli are Voigt's averages, an upper bound. Neighbours are counted within 1.32 times the cation's usual distance to its three nearest anions, and their means are over the cations. The mean bond length averages each kind of bond's median. The formation energy is from the elements' crystals and molecules, whose runs had their own cutoff and k-meshes, with no correction. The electrons' responses are plain r²SCAN's. The spectrum is of independent electrons on a finer mesh, with the empty bands raised by HSE06's shift. Tauc's line is fitted where α is 30,000 to 200,000 per cm, and no gap is given where it ends well below the cells' lowest transitions. The index is at 633 nm, from ε∞ in a finite field, with that spectrum's dispersion.", "check_against_measurements": {"summary": "Against measurements on dense films and bulk glasses of oxides and oxynitrides, this method's mean error, and its root-mean-square error in a change, were: density 1% low and 5% (45 cases); Young's modulus 18% low and 21% (29 cases); index 1% high and 3% (34 cases); dielectric constant κ 3% low and 37% (76 cases); Tauc gap 13% low and 23% (31 cases, and 1 with no value). Over amorphous materials of all sorts, they were 1% high and 2% for 50 bond lengths, and 1% high and 13% for 53 coordination numbers. No formation energy or thermal conductivity was compared.", "properties": {"density": {"bar": "met", "least_change_taken_as_resolved": "12%"}, "Young's modulus": {"bar": "missed, with an error in a change of 21% (23% among films), against a bar of 11% and 64% for predicting no change", "least_change_taken_as_resolved": "26%"}, "refractive index": {"bar": "missed, with an error in a change of 4.1% among films, against a bar of 3.5% and 19% for predicting no change", "least_change_taken_as_resolved": "7%"}, "dielectric constant κ": {"bar": "missed, with an error in a change of 37% (45% among films), against a bar of 15% and 90% for predicting no change", "least_change_taken_as_resolved": "57%"}, "Tauc gap": {"bar": "missed, with an error in a change of 23%, against a bar of 9% and 39% for predicting no change", "least_change_taken_as_resolved": "26%"}, "mean bond length": {"bar": "missed, with an error in a change of 2.7% among films, against a bar of 2% and 22% for predicting no change", "least_change_taken_as_resolved": "4%"}, "mean coordination number": {"bar": "missed, with an error in a change of 13% (15% among films), against a bar of 10% and 69% for predicting no change", "least_change_taken_as_resolved": "17%"}}}, "atoms_in_the_cell": {"Al": 10, "Hf": 13, "O": 66, "Ta": 10}, "density_g_per_cm3": 7.457, "youngs_modulus_gpa": 141.088, "mean_coordination": 5.788, "mean_bond_length_angstrom": 1.991, "formation_energy_ev_per_atom": -3.348, "bulk_modulus_gpa": 122.229, "shear_modulus_gpa": 53.949, "failures": [], "structure_from_the_learned_potential": {"cubic_cell_side_angstrom": 10.694, "positions_angstrom": {"Al": [[6.689, 10.618, 1.224], [5.452, 3.811, 6.892], [8.765, 6.261, 5.036], [5.804, 1.329, 8.254], [6.708, 4.242, 9.338], [0.056, 6.248, 7.456], [4.176, 1.984, 2.629], [0.958, 4.522, 4.401], [2.472, 5.345, 6.574], [7.173, 6.745, 7.267]], "Hf": [[8.739, 2.132, 10.301], [5.648, 7.542, 10.651], [6.526, 7.692, 3.557], [9.692, 2.148, 2.722], [6.993, 3.138, 4.221], [1.654, 3.353, 1.337], [9.233, 7.394, 10.351], [1.386, 8.745, 5.423], [3.283, 2.588, 8.424], [7.59, 9.755, 8.689], [8.687, 3.886, 6.908], [3.393, 0.529, 0.293], [7.489, 5.11, 1.395]], "O": [[5.368, 4.128, 5.171], [5.506, 3.182, 2.873], [5.129, 0.809, 1.487], [3.438, 9.333, 0.826], [8.583, 1.786, 4.373], [2.772, 7.14, 6.118], [10.219, 1.126, 9.135], [5.473, 7.572, 7.448], [9.026, 5.977, 6.883], [1.019, 5.052, 2.539], [2.594, 2.548, 10.241], [8.125, 4.582, 5.067], [5.494, 9.207, 4.769], [10.393, 2.689, 0.864], [0.14, 8.336, 3.806], [3.445, 9.659, 6.194], [0.247, 7.784, 6.618], [0.691, 10.636, 5.616], [2.643, 1.527, 1.822], [7.36, 9.45, 2.48], [8.53, 9.882, 4.8], [7.312, 7.222, 5.549], [3.8, 1.101, 4.137], [10.173, 0.18, 2.69], [7.086, 2.647, 6.505], [7.723, 7.666, 8.741], [10.384, 5.841, 4.334], [0.507, 2.942, 3.678], [0.713, 4.804, 6.381], [5.238, 7.939, 1.901], [4.875, 6.717, 4.58], [6.68, 5.038, 7.596], [7.492, 7.138, 0.744], [3.235, 3.62, 2.634], [9.826, 8.288, 1.482], [9.123, 9.498, 9.982], [1.877, 6.122, 8.173], [8.55, 7.168, 3.413], [5.506, 3.085, 8.649], [7.284, 1.045, 9.243], [8.274, 3.654, 2.648], [3.598, 7.076, 10.327], [1.471, 7.306, 1.476], [6.361, 1.02, 4.728], [6.413, 10.642, 7.11], [0.66, 8.175, 9.961], [1.737, 4.902, 0.039], [6.345, 9.511, 10.413], [1.69, 2.104, 7.344], [8.99, 10.385, 7.306], [2.786, 8.569, 3.757], [7.293, 3.51, 0.213], [4.586, 1.748, 6.799], [6.039, 5.558, 10.327], [1.369, 0.069, 0.291], [2.721, 4.853, 4.809], [3.715, 4.312, 7.363], [8.448, 3.644, 8.847], [4.29, 0.854, 9.145], [6.27, 5.636, 2.912], [1.237, 10.139, 8.147], [10.252, 6.137, 9.194], [9.508, 5.761, 1.149], [9.577, 2.055, 6.575], [8.092, 1.038, 1.163], [3.633, 6.094, 2.36]], "Ta": [[4.366, 4.861, 3.571], [8.039, 0.645, 5.852], [4.465, 7.955, 5.938], [4.715, 0.327, 5.464], [1.824, 6.556, 9.989], [0.311, 10.056, 9.753], [10.588, 6.598, 2.518], [9.29, 9.334, 3.04], [3.186, 7.942, 2.085], [0.308, 0.89, 7.17]]}}, "structure_relaxed_by_dft": {"cubic_cell_side_angstrom": 10.67, "positions_angstrom": {"Al": [[6.675, 10.601, 1.221], [5.442, 3.786, 6.877], [8.735, 6.269, 5.034], [5.795, 1.323, 8.23], [6.712, 4.225, 9.314], [0.043, 6.248, 7.46], [4.164, 1.986, 2.612], [0.947, 4.505, 4.382], [2.453, 5.331, 6.566], [7.145, 6.718, 7.267]], "Hf": [[8.732, 2.133, 10.268], [5.646, 7.539, 10.606], [6.499, 7.682, 3.537], [9.662, 2.133, 2.708], [6.979, 3.14, 4.205], [1.639, 3.335, 1.344], [9.188, 7.375, 10.345], [1.393, 8.732, 5.409], [3.295, 2.598, 8.423], [7.567, 9.726, 8.66], [8.694, 3.891, 6.885], [3.377, 0.522, 0.286], [7.457, 5.088, 1.389]], "O": [[5.358, 4.114, 5.161], [5.497, 3.184, 2.844], [5.112, 0.804, 1.484], [3.449, 9.285, 0.766], [8.566, 1.794, 4.359], [2.762, 7.122, 6.1], [10.212, 1.127, 9.111], [5.45, 7.538, 7.484], [8.986, 5.994, 6.881], [1.028, 5.043, 2.541], [2.586, 2.532, 10.23], [8.112, 4.582, 5.059], [5.474, 9.186, 4.76], [10.366, 2.682, 0.853], [0.144, 8.305, 3.797], [3.434, 9.641, 6.183], [0.241, 7.779, 6.608], [0.697, 10.618, 5.59], [2.633, 1.518, 1.822], [7.343, 9.436, 2.473], [8.519, 9.866, 4.792], [7.267, 7.214, 5.549], [3.789, 1.129, 4.133], [10.171, 0.176, 2.688], [7.087, 2.636, 6.497], [7.676, 7.637, 8.755], [10.347, 5.822, 4.327], [0.514, 2.925, 3.646], [0.679, 4.785, 6.379], [5.222, 7.924, 1.891], [4.852, 6.702, 4.572], [6.674, 5.007, 7.573], [7.459, 7.136, 0.785], [3.222, 3.609, 2.636], [9.807, 8.275, 1.472], [9.091, 9.472, 9.956], [1.858, 6.106, 8.15], [8.524, 7.173, 3.42], [5.503, 3.074, 8.642], [7.281, 1.04, 9.204], [8.253, 3.648, 2.639], [3.614, 7.021, 10.292], [1.462, 7.277, 1.448], [6.355, 1.026, 4.702], [6.393, 10.612, 7.081], [0.656, 8.143, 9.909], [1.72, 4.873, 0.036], [6.338, 9.506, 10.396], [1.709, 2.117, 7.329], [8.98, 10.366, 7.3], [2.778, 8.562, 3.735], [7.273, 3.481, 0.21], [4.6, 1.771, 6.777], [6.068, 5.554, 10.291], [1.357, 0.045, 0.314], [2.701, 4.847, 4.805], [3.715, 4.317, 7.347], [8.448, 3.637, 8.826], [4.278, 0.846, 9.113], [6.258, 5.619, 2.919], [1.252, 10.113, 8.125], [10.201, 6.109, 9.189], [9.468, 5.743, 1.163], [9.559, 2.043, 6.555], [8.082, 1.042, 1.165], [3.624, 6.082, 2.348]], "Ta": [[4.351, 4.852, 3.574], [8.032, 0.661, 5.854], [4.464, 7.935, 5.949], [4.71, 0.334, 5.444], [1.827, 6.534, 9.976], [0.305, 10.025, 9.731], [10.565, 6.587, 2.517], [9.268, 9.317, 3.043], [3.183, 7.922, 2.065], [0.335, 0.894, 7.156]]}}, "run_times": ["melt and quench on the learned potential PET-MAD-S 1.6 (with VASP's single points, to correct its pressure), 6 runs (99 to 101 atoms): 3,480 to 7,638 s each on 4 vCPUs (AMD EPYC, Intel Xeon).", "r²SCAN+rVV10 relaxation in VASP, 6 runs (99 to 101 atoms): 284 to 889 s each on 16 vCPUs (AMD EPYC, Intel Xeon).", "r²SCAN response to a field in VASP, 4 runs (99 to 101 atoms): 1,167 to 2,061 s each on 16 vCPUs (AMD EPYC).", "r²SCAN+rVV10 force constants in VASP, 4 runs (99 to 101 atoms): 542 to 781 s each on 16 vCPUs (AMD EPYC, Intel Xeon).", "r²SCAN+rVV10 elastic constants in VASP, 6 runs (99 to 101 atoms): 642 to 1,543 s each on 16 vCPUs (AMD EPYC, Intel Xeon).", "HSE06 levels in VASP, 4 runs (99 to 101 atoms): 144 to 294 s each on 16 vCPUs (AMD EPYC, Intel Xeon).", "r²SCAN optical spectrum in VASP, 4 runs (99 to 101 atoms): 393 to 650 s each on 16 vCPUs (AMD EPYC, Intel Xeon)."]}